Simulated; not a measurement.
{"material": "amorphous SiO₂/largely crystalline HfO₂ with an oxide layer of 75% Ba and 25% La", "family": "dipole layers between amorphous silica and largely crystalline hafnia", "design": {"dopant": "Ba", "codopant": "La", "share": 25}, "added_cations_1e14_per_cm2": {"Ba": 5.44, "La": 1.81}, "method": "Learned potentials made this structure. NEP89 quenched the two films, and PET-MAD relaxed them, and then, with every mass set to 25 u, melted the middle of the stack at 5000 K, held it at 3200 K for 4.5 ps, cooled it to 1400 K in 9 ps and then to 100 K, and relaxed it. r²SCAN at 500 eV (PAW, Γ point, dipole correction) then relaxed it for up to 12 steps, towards 0.12 eV/Å. Atoms tagged 0 stayed where the potentials put them, and those tagged 2 moved as one body. The undoped stacks' and crystalline oxides' values were calculated beforehand in the DFT code, with the same PAW files. A threshold shift is the vacuum step of a blank, which is the same stack with a layer of HfO₂, less this stack's.", "check_against_measurements": "This method missed its check: for six elements, differences between mean shifts were 0.32 V off, where 0.25 was allowed and predicting no change gives 0.44. That supports a large change's direction, and not its size. The other quantities are unchecked. No measured shift was compared for Ba.", "limits": "There is no silicon channel, gate metal or fixed charge, and the layer was put at the interface by hand. The potentials have no explicit long-range electrostatics. PET-MAD's energies favour large dipoles more than r²SCAN's do, so it probably exaggerates differences between layers. The slab's free faces can set its gap. The melt's height is fixed by an assumed volume for each oxide, which the added thickness mostly repeats.", "note": "This is one small glass. Its step scatters from glass to glass by 0.6 to 1.2 V, depending on the layer, so only the mean of many is a prediction. A state's shares are as the DFT code divides it among the atoms, and another division would give other shares.", "zero_of_the_shifts": "The blank only adds HfO₂ to HfO₂, which should shift nothing, yet its vacuum step lies 0.26 ± 0.05 V from that of the stack with no layer, for an unknown cause. So the zero of these shifts is unsure by about that much, and those from the blank were mostly more negative than the measured ones.", "threshold_shift_of_all_cells_V": {"mean": -1.266, "standard_error": 0.076, "cells": 128, "mean_from_the_stack_with_no_layer": -1.001}, "r2SCAN": {"vacuum_step_hafnia_less_silica_eV": -0.028, "slab_gap_eV": 4.048, "highest_filled_state_shares": {"Si": 0.01, "O": 0.93, "Hf": 0.01, "La": 0.02, "Ba": 0.04}, "lowest_empty_state_shares": {"Si": 0.09, "O": 0.61, "Hf": 0.04, "La": 0.1, "Ba": 0.16}, "threshold_shift_V": -1.239, "largest_force_left_eV_per_angstrom": 0.078, "dopants": {"Ba": {"effective_coordination_number": 5.75, "oxygen_bond_angstrom": 2.705, "share_of_its_oxygens_on_Si": 0.43, "share_of_its_oxygens_on_Hf": 0.52}, "La": {"effective_coordination_number": 4.36, "oxygen_bond_angstrom": 2.341, "share_of_its_oxygens_on_Si": 0.3, "share_of_its_oxygens_on_Hf": 0.6}}, "Si_O_Si_bridges": 44, "oxygens_on_one_Si": 8, "O_O_bonds": 0}, "structure_from_the_learned_potentials": {"cell_angstrom": [10.5, 10.5, 30.0], "elements": "Si O Si O O O O O O Si O O Si O O O Si O O O Si O O O Si O O O O O Si O Si Si Si Si Si Si O O O O O Si Si O O O Si O O Si O Si Si O O Si O Si O O O O Si O O O O O Si O O O O Hf O O O O Hf O O Hf O Hf Hf O O O O O Hf O Hf O Hf O Hf Hf Hf O Hf O Hf O Hf O Hf O O Hf O O Hf O Hf O O O O O O Hf Hf Hf Hf O O O O Hf O O O O O O O O O Hf O O O O O O La Ba Ba O La O Ba Ba O Ba O Ba O", "tags": "11010110011110111000000011111010111100011100100100101001100110111001000112222112122212121111211211121212221122211211221112111221122222221111221211111111111111111", "positions_angstrom": [[9.856, 6.301, 14.679], [9.829, 2.471, 11.805], [9.562, 9.841, 6.669], [9.354, 9.12, 9.696], [8.583, 8.67, 6.061], [0.725, 5.896, 11.596], [1.74, 2.044, 12.392], [3.155, 3.699, 8.224], [9.185, 4.072, 5.964], [5.386, 7.676, 10.893], [0.476, 0.339, 10.804], [1.262, 0.399, 14.67], [8.102, 8.07, 9.776], [2.905, 9.26, 7.957], [4.265, 7.876, 9.713], [5.686, 3.644, 9.91], [3.099, 9.012, 9.519], [1.441, 1.63, 7.66], [7.373, 2.01, 6.144], [2.531, 6.176, 7.674], [7.741, 3.559, 6.595], [5.068, 5.57, 7.954], [2.299, 7.861, 5.734], [6.284, 1.317, 8.415], [2.264, 1.194, 13.706], [1.273, 2.804, 9.963], [8.275, 0.191, 12.205], [5.727, 6.127, 11.181], [5.597, 0.476, 12.255], [8.574, 0.166, 7.686], [6.954, 0.491, 13.173], [7.752, 3.458, 8.251], [4.294, 10.098, 11.944], [6.778, 2.649, 9.262], [4.943, 4.686, 10.932], [8.375, 1.803, 11.847], [7.122, 0.737, 7.159], [2.515, 6.272, 6.056], [0.587, 4.054, 7.68], [3.191, 2.246, 14.466], [4.539, 4.011, 12.295], [3.59, 5.251, 10.138], [2.121, 0.061, 5.756], [1.067, 1.28, 6.091], [9.909, 6.764, 11.764], [4.037, 5.784, 5.58], [10.129, 0.573, 5.756], [1.617, 8.645, 10.065], [3.575, 5.255, 8.508], [0.416, 9.106, 7.181], [10.123, 7.816, 15.218], [7.108, 8.424, 6.76], [9.154, 6.437, 13.161], [5.492, 5.781, 6.394], [1.964, 9.177, 6.631], [6.8, 8.45, 10.699], [3.159, 10.418, 13.047], [1.657, 3.068, 8.396], [7.347, 8.009, 8.32], [0.705, 1.886, 11.161], [8.822, 6.784, 10.501], [6.373, 9.893, 6.601], [3.683, 10.253, 10.442], [8.775, 5.455, 15.504], [0.203, 9.26, 10.598], [0.985, 2.749, 5.382], [1.237, 5.369, 5.508], [7.687, 2.109, 10.457], [6.233, 7.219, 6.128], [6.572, 4.59, 6.067], [0.334, 4.105, 6.079], [6.837, 10.295, 14.574], [4.153, 2.996, 17.146], [2.335, 8.153, 22.798], [0.572, 3.22, 24.613], [4.084, 7.04, 23.084], [5.829, 5.633, 22.599], [0.562, 1.56, 20.909], [4.067, 1.57, 20.933], [7.588, 0.413, 24.55], [5.763, 0.129, 20.425], [4.08, 3.224, 24.611], [0.578, 0.411, 24.556], [4.077, 1.789, 23.086], [9.094, 1.308, 18.782], [0.584, 7.037, 23.091], [9.361, 5.665, 20.354], [7.575, 3.223, 24.609], [7.524, 3.492, 17.275], [0.603, 4.516, 20.698], [2.074, 9.503, 18.605], [5.754, 5.509, 16.065], [9.326, 4.372, 24.186], [0.798, 5.561, 14.603], [5.913, 5.764, 20.43], [2.322, 0.376, 22.601], [9.195, 0.084, 20.427], [2.408, 6.99, 18.913], [7.475, 5.502, 16.953], [2.325, 4.372, 24.186], [2.272, 0.231, 20.423], [5.827, 2.904, 22.791], [0.609, 8.129, 19.198], [4.076, 5.664, 24.552], [0.573, 1.786, 23.084], [4.09, 8.472, 24.613], [7.332, 8.071, 18.871], [0.591, 7.025, 20.961], [5.828, 4.374, 24.18], [7.583, 8.472, 24.611], [5.834, 8.156, 22.789], [3.964, 8.376, 18.61], [8.805, 3.827, 19.916], [9.326, 5.632, 22.605], [2.231, 5.714, 20.512], [5.805, 3.913, 19.779], [9.336, 9.625, 24.182], [9.337, 8.154, 22.797], [7.635, 5.92, 18.933], [5.803, 9.401, 18.619], [7.486, 9.479, 20.52], [0.588, 8.469, 24.618], [4.086, 6.473, 21.029], [7.475, 2.623, 19.054], [4.162, 2.791, 19.084], [7.579, 1.788, 23.08], [5.836, 9.622, 24.181], [7.606, 6.844, 21.006], [3.972, 9.527, 20.413], [5.831, 0.38, 22.599], [7.574, 5.665, 24.558], [7.583, 7.04, 23.085], [4.08, 0.413, 24.554], [2.325, 2.9, 22.801], [9.332, 0.379, 22.594], [2.32, 5.628, 22.603], [2.44, 1.575, 18.893], [5.774, 1.443, 18.879], [5.381, 6.923, 18.88], [7.481, 7.722, 16.92], [0.578, 5.661, 24.563], [2.335, 9.622, 24.186], [7.524, 1.492, 20.929], [9.326, 2.907, 22.792], [9.277, 9.008, 18.756], [3.817, 8.411, 16.632], [4.694, 8.5, 12.168], [0.512, 9.59, 20.632], [0.47, 2.955, 19.153], [1.86, 8.188, 14.063], [3.221, 0.599, 16.614], [2.827, 4.288, 19.276], [2.264, 4.729, 12.898], [10.412, 8.381, 11.936], [5.643, 7.732, 14.874], [5.535, 3.36, 14.752], [7.385, 2.151, 13.142], [3.114, 5.474, 16.668], [3.462, 6.133, 14.141], [9.039, 9.837, 16.128], [10.221, 6.353, 18.678]]}, "structure_after_r2SCAN": {"cell_angstrom": [10.5, 10.5, 30.0], "elements": "Si O Si O O O O O O Si O O Si O O O Si O O O Si O O O Si O O O O O Si O Si Si Si Si Si Si O O O O O Si Si O O O Si O O Si O Si Si O O Si O Si O O O O Si O O O O O Si O O O O Hf O O O O Hf O O Hf O Hf Hf O O O O O Hf O Hf O Hf O Hf Hf Hf O Hf O Hf O Hf O Hf O O Hf O O Hf O Hf O O O O O O Hf Hf Hf Hf O O O O Hf O O O O O O O O O Hf O O O O O O La Ba Ba O La O Ba Ba O Ba O Ba O", "tags": "11010110011110111000000011111010111100011100100100101001100110111001000112222112122212121111211211121212221122211211221112111221122222221111221211111111111111111", "positions_angstrom": [[9.622, 6.28, 14.745], [9.859, 2.392, 11.858], [9.562, 9.841, 6.669], [9.358, 9.087, 9.665], [8.583, 8.67, 6.061], [0.597, 5.814, 11.607], [1.833, 2.017, 12.28], [3.155, 3.699, 8.224], [9.185, 4.072, 5.964], [5.392, 7.691, 10.871], [0.484, 0.29, 10.78], [1.152, 0.496, 14.535], [8.089, 8.064, 9.775], [2.905, 9.26, 7.957], [4.266, 7.878, 9.692], [5.69, 3.62, 9.966], [3.07, 8.982, 9.519], [1.441, 1.63, 7.66], [7.373, 2.01, 6.144], [2.531, 6.176, 7.674], [7.741, 3.559, 6.595], [5.068, 5.57, 7.954], [2.299, 7.861, 5.734], [6.284, 1.317, 8.415], [2.268, 1.205, 13.64], [1.217, 2.786, 9.933], [8.201, 0.179, 12.203], [5.741, 6.14, 11.12], [5.532, 0.532, 12.133], [8.574, 0.166, 7.686], [6.847, 0.536, 13.106], [7.752, 3.458, 8.251], [4.251, 10.093, 11.923], [6.786, 2.646, 9.279], [4.928, 4.702, 10.955], [8.374, 1.789, 11.85], [7.122, 0.737, 7.159], [2.515, 6.272, 6.056], [0.587, 4.054, 7.68], [3.163, 2.247, 14.439], [4.494, 4.122, 12.35], [3.587, 5.255, 10.128], [2.121, 0.061, 5.756], [1.067, 1.28, 6.091], [9.817, 6.728, 11.788], [4.037, 5.784, 5.58], [10.129, 0.573, 5.756], [1.592, 8.57, 10.04], [3.575, 5.255, 8.508], [0.416, 9.106, 7.181], [9.794, 7.804, 15.312], [7.108, 8.424, 6.76], [9.036, 6.434, 13.177], [5.492, 5.781, 6.394], [1.964, 9.177, 6.631], [6.791, 8.488, 10.676], [3.164, 10.384, 13.08], [1.657, 3.068, 8.396], [7.347, 8.009, 8.32], [0.713, 1.841, 11.139], [8.759, 6.764, 10.504], [6.373, 9.893, 6.601], [3.597, 10.239, 10.441], [8.52, 5.448, 15.562], [0.193, 9.209, 10.587], [0.985, 2.749, 5.382], [1.237, 5.369, 5.508], [7.761, 2.11, 10.424], [6.233, 7.219, 6.128], [6.572, 4.59, 6.067], [0.334, 4.105, 6.079], [6.62, 10.368, 14.509], [3.585, 3.178, 17.174], [1.555, 8.283, 22.75], [-0.208, 3.35, 24.566], [3.304, 7.17, 23.037], [5.05, 5.763, 22.552], [-0.21, 1.678, 20.842], [3.31, 1.697, 20.893], [6.808, 0.543, 24.502], [5.021, 0.241, 20.393], [3.3, 3.354, 24.564], [-0.201, 0.541, 24.508], [3.298, 1.919, 23.039], [8.355, 1.433, 18.735], [-0.196, 7.167, 23.044], [8.579, 5.768, 20.335], [6.796, 3.352, 24.562], [6.971, 3.618, 17.244], [-0.152, 4.655, 20.584], [1.302, 9.62, 18.553], [5.466, 5.615, 15.932], [8.547, 4.502, 24.139], [0.58, 5.56, 14.709], [5.136, 5.872, 20.378], [1.543, 0.506, 22.554], [8.458, 0.221, 20.395], [1.607, 7.09, 18.843], [7.109, 5.653, 16.945], [1.546, 4.502, 24.139], [1.498, 0.367, 20.37], [5.048, 3.034, 22.744], [-0.156, 8.25, 19.175], [3.297, 5.793, 24.505], [-0.206, 1.916, 23.037], [3.311, 8.602, 24.566], [6.6, 8.174, 18.902], [-0.187, 7.129, 20.904], [5.049, 4.503, 24.133], [6.804, 8.602, 24.563], [5.055, 8.286, 22.742], [3.198, 8.471, 18.604], [8.054, 3.929, 19.91], [8.547, 5.762, 22.558], [1.481, 5.842, 20.464], [5.079, 3.994, 19.811], [8.557, 9.755, 24.135], [8.558, 8.284, 22.75], [6.817, 5.986, 18.927], [5.067, 9.47, 18.611], [6.736, 9.605, 20.513], [-0.191, 8.599, 24.571], [3.318, 6.652, 20.967], [6.737, 2.745, 19.023], [3.434, 2.918, 19.108], [6.8, 1.918, 23.033], [5.057, 9.752, 24.134], [6.811, 6.997, 20.949], [3.205, 9.671, 20.349], [5.052, 0.51, 22.552], [6.795, 5.795, 24.511], [6.804, 7.169, 23.038], [3.301, 0.543, 24.507], [1.545, 3.03, 22.754], [8.553, 0.509, 22.547], [1.541, 5.758, 22.556], [1.706, 1.714, 18.828], [5.037, 1.532, 18.818], [4.584, 6.987, 18.79], [6.941, 7.828, 16.942], [-0.202, 5.791, 24.516], [1.556, 9.752, 24.139], [6.762, 1.619, 20.874], [8.546, 3.037, 22.745], [8.518, 9.17, 18.784], [3.162, 8.526, 16.612], [4.7, 8.514, 12.135], [-0.229, 9.7, 20.612], [-0.287, 3.073, 19.053], [1.525, 8.328, 14.245], [2.778, 0.751, 16.669], [2.144, 4.434, 19.251], [2.166, 4.791, 12.965], [10.359, 8.34, 11.921], [5.16, 7.891, 14.924], [5.464, 3.331, 14.875], [7.335, 2.176, 13.092], [2.738, 5.561, 16.682], [3.176, 6.35, 14.074], [8.559, 9.788, 16.202], [9.306, 6.537, 18.622]]}, "run_times": ["melt and quench of 2 cells with the learned potential PET-MAD, 64 runs (161 atoms): 2,527 to 5,559 s each on 4 vCPUs (AMD EPYC, Intel Xeon).", "r²SCAN relaxation, 128 runs (161 atoms): 138 to 1,475 s each on 16 vCPUs (AMD EPYC, Intel Xeon).", "HSE06 single point, 4 runs (161 atoms): 414 to 770 s each on 16 vCPUs (AMD EPYC, Intel Xeon)."]}